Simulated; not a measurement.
{"series": "Selective deposition: each precursor on bare Ru(10-10)", "what_changes": "the precursor", "about": "These values are gathered from the members' own records, and the series may have further members that aren't given here. A pair of members is compared in the methods that have both. The methods disagree on it if two put it in opposite orders, each by more than any stated margin, and it's otherwise too close to tell if one is within that margin. Signs are counted likewise. A percentage is null where the mean size is within the margin. Agreement between methods doesn't show that they're right.", "quantities": [{"quantity": "the whole molecule's adsorption energy, in eV", "methods_and_checks": ["Plane-wave PAW DFT on slabs in the DFT code. Learned potentials proposed the structures, r²SCAN+rVV10 converged them, and any other method is a single point on those. Energies have no zero-point terms. The fastest of the searched reactions is taken for each member, by transition-state theory at 250 °C and 10 Pa, so its sort can change along the series. No rate can exceed the gas's collisions with a site. A star marks what is bound to the surface, and an amorphous face is one small patch, whose sites may not be typical. A product can fall back until its by-product leaves, or until a further step uses it up, which is assumed to take a second. An H atom that splits off an arriving molecule on a metal is assumed not to return. This method's transition states missed our check against measurements: r²SCAN+rVV10 put 18 of 19, mostly of small molecules on silicon and metals, lower against the gas than experiments do, and was off by 0.38 eV on average (76% of their mean size, or 3.7 decades in a rate at 250 °C), and rev-vdW-DF2 by 0.30 eV (59%). A second check judged r²SCAN+rVV10's mean errors by pass marks that we fixed beforehand. Its measurements are mostly of small molecules, and its desorptions mostly of weakly bound ones, near 200 K. The 55 free-energy barriers to desorption from metals were 22% off, mostly too high, which passes, but is no better than guessing one value for all (rev-vdW-DF2 was 30% off, mostly too low, and misses). Without Au and Ag r²SCAN+rVV10's error is 32%, which would miss. The 31 on bare oxides and graphite were 18% off, which passes (rev-vdW-DF2 was 29% off, and misses). The 20 prefactors of desorption were 1.5 decades off, mostly too high, which only just passes, but is no better than guessing one value for all. The 16 free-energy barriers to a first reaction on metals were 26% off, mostly too low, which misses (rev-vdW-DF2 was 26% off, mostly too low, and misses). The 14 free-energy barriers to a layer's decomposition on metals were 51% off, mostly too high, which misses, and is no better than guessing one value for all (rev-vdW-DF2 was 50% off, and misses). The worst was four times too high, in a perfect layer that left its fragments no free site, and 3 more layers gave no value. The 10 chances that a precursor reacts at a collision were 4.2 decades off, too high in 8, which misses, and is no better than guessing one value for all (rev-vdW-DF2 was 4.0 decades off, too high in 8, and misses). About half of those references are our estimates from the dose that saturates a face, whereas the calculation is for its best site. The 12 chances that H₂ or CH₄ reacts at a collision with a metal were 1.6 decades off, too high in 12, which passes (rev-vdW-DF2 was 1.0 decades off, too high in 10, and passes). The 43 full layers' densities were 27% off, which misses. On metals the outcome was right for 42 of 43 molecules that react on heating, and 18 of 27 that leave whole, which misses. Another 5 of its slowest cases hadn't ended. No rate was checked for a precursor of Mo, Ru or Hf, on a native oxide, or for any precursor on a layer. These are calculated steps on ideal slabs, and no forecast of whether or where a film grows, even where the methods agree. A rule that we built on such steps called 22 of 50 published cases of selective deposition rightly (44%), where always saying “no selectivity” gets 25."], "members": [{"member": "Hf(NMe₂)₄ [tetrakis(dimethylamido)hafnium]", "note": "The bound molecule comes within 2.4 Å of its periodic image, so its energy includes that contact.", "r²SCAN+rVV10": -4.63, "rev-vdW-DF2": -4.11, "optB88-vdW": -4.13}, {"member": "HfCl₄ [hafnium tetrachloride]", "r²SCAN+rVV10": -4.35, "rev-vdW-DF2": -3.94, "optB88-vdW": -3.86}, {"member": "MoCl₅ [molybdenum pentachloride]", "r²SCAN+rVV10": -7.35, "rev-vdW-DF2": -6.97, "optB88-vdW": -6.79}, {"member": "MoF₆ [molybdenum hexafluoride]", "r²SCAN+rVV10": -3.35, "rev-vdW-DF2": -2.74, "optB88-vdW": -2.82}, {"member": "MoOCl₄ [tetrachlorooxomolybdenum]", "note": "The bound molecule has a bond far longer than in the gas (Mo–O, by 21%), so it's only loosely called whole.", "r²SCAN+rVV10": -6.32, "rev-vdW-DF2": -5.85, "optB88-vdW": -5.72}, {"member": "MoO₂Cl₂ [dichlorodioxomolybdenum]", "r²SCAN+rVV10": -4.79, "rev-vdW-DF2": -4.43, "optB88-vdW": -4.32}, {"member": "Ru(dmbd)(CO)₃ [tricarbonyl(2,3-dimethylbutadiene)ruthenium]", "note": "The bound molecule comes within 2.9 Å of its periodic image, so its energy includes that contact. The bound molecule has a bond far longer than in the gas (Ru–C, by 97%), so it's only loosely called whole. Its binding, and the barriers that count from it, are those of a molecule that has already opened or partly come apart.", "r²SCAN+rVV10": -5.07, "rev-vdW-DF2": -4.56, "optB88-vdW": -4.41}, {"member": "Ru(tmm)(CO)₃ [tricarbonyl(trimethylenemethane)ruthenium]", "note": "The bound molecule comes within 2.8 Å of its periodic image, so its energy includes that contact. The bound molecule has a bond far longer than in the gas (Ru–C, by 80%), so it's only loosely called whole. Its binding, and the barriers that count from it, are those of a molecule that has already opened or partly come apart. The search for poses also met a reacted state (Ru(tmm)(CO)₃ → RuC₆H₆O₂* + CO*) at about -5.8 eV in r²SCAN+rVV10, below the bound molecule and every product on the surface that is given. No path to it is given, so the molecule may be held more firmly than these values and rates suggest.", "r²SCAN+rVV10": -5.14, "rev-vdW-DF2": -4.66, "optB88-vdW": -4.38}, {"member": "RuO₄ [ruthenium tetroxide]", "note": "The bound molecule has a bond far longer than in the gas (Ru–O, by 23%), so it's only loosely called whole.", "r²SCAN+rVV10": -7.76, "rev-vdW-DF2": -7.13, "optB88-vdW": -7.11}]}, {"quantity": "the energy of the fastest reaction's top, from the reactants, in eV", "methods_and_checks": ["Plane-wave PAW DFT on slabs in the DFT code. Learned potentials proposed the structures, r²SCAN+rVV10 converged them, and any other method is a single point on those. Energies have no zero-point terms. The fastest of the searched reactions is taken for each member, by transition-state theory at 250 °C and 10 Pa, so its sort can change along the series. No rate can exceed the gas's collisions with a site. A star marks what is bound to the surface, and an amorphous face is one small patch, whose sites may not be typical. A product can fall back until its by-product leaves, or until a further step uses it up, which is assumed to take a second. An H atom that splits off an arriving molecule on a metal is assumed not to return. This method's transition states missed our check against measurements: r²SCAN+rVV10 put 18 of 19, mostly of small molecules on silicon and metals, lower against the gas than experiments do, and was off by 0.38 eV on average (76% of their mean size, or 3.7 decades in a rate at 250 °C), and rev-vdW-DF2 by 0.30 eV (59%). A second check judged r²SCAN+rVV10's mean errors by pass marks that we fixed beforehand. Its measurements are mostly of small molecules, and its desorptions mostly of weakly bound ones, near 200 K. The 55 free-energy barriers to desorption from metals were 22% off, mostly too high, which passes, but is no better than guessing one value for all (rev-vdW-DF2 was 30% off, mostly too low, and misses). Without Au and Ag r²SCAN+rVV10's error is 32%, which would miss. The 31 on bare oxides and graphite were 18% off, which passes (rev-vdW-DF2 was 29% off, and misses). The 20 prefactors of desorption were 1.5 decades off, mostly too high, which only just passes, but is no better than guessing one value for all. The 16 free-energy barriers to a first reaction on metals were 26% off, mostly too low, which misses (rev-vdW-DF2 was 26% off, mostly too low, and misses). The 14 free-energy barriers to a layer's decomposition on metals were 51% off, mostly too high, which misses, and is no better than guessing one value for all (rev-vdW-DF2 was 50% off, and misses). The worst was four times too high, in a perfect layer that left its fragments no free site, and 3 more layers gave no value. The 10 chances that a precursor reacts at a collision were 4.2 decades off, too high in 8, which misses, and is no better than guessing one value for all (rev-vdW-DF2 was 4.0 decades off, too high in 8, and misses). About half of those references are our estimates from the dose that saturates a face, whereas the calculation is for its best site. The 12 chances that H₂ or CH₄ reacts at a collision with a metal were 1.6 decades off, too high in 12, which passes (rev-vdW-DF2 was 1.0 decades off, too high in 10, and passes). The 43 full layers' densities were 27% off, which misses. On metals the outcome was right for 42 of 43 molecules that react on heating, and 18 of 27 that leave whole, which misses. Another 5 of its slowest cases hadn't ended. No rate was checked for a precursor of Mo, Ru or Hf, on a native oxide, or for any precursor on a layer. These are calculated steps on ideal slabs, and no forecast of whether or where a film grows, even where the methods agree. A rule that we built on such steps called 22 of 50 published cases of selective deposition rightly (44%), where always saying “no selectivity” gets 25."], "members": [{"member": "Hf(NMe₂)₄ [tetrakis(dimethylamido)hafnium]", "note": "Hf(NMe₂)₄ → C₈H₂₃HfN₄* + H*, by C–H scission. The bound molecule comes within 2.4 Å of its periodic image, so its energy includes that contact.", "r²SCAN+rVV10": -4.35, "rev-vdW-DF2": -3.85, "optB88-vdW": -3.81}, {"member": "HfCl₄ [hafnium tetrachloride]", "note": "HfCl₄ → HfCl₃* + Cl*.", "r²SCAN+rVV10": -4.08, "rev-vdW-DF2": -3.7, "optB88-vdW": -3.61}, {"member": "MoCl₅ [molybdenum pentachloride]", "note": "MoCl₅ → MoCl₄* + Cl*.", "r²SCAN+rVV10": -7.14, "rev-vdW-DF2": -6.74, "optB88-vdW": -6.58}, {"member": "MoF₆ [molybdenum hexafluoride]", "note": "MoF₆ → MoF₅* + F*.", "r²SCAN+rVV10": -3.14, "rev-vdW-DF2": -2.58, "optB88-vdW": -2.65}, {"member": "MoOCl₄ [tetrachlorooxomolybdenum]", "note": "MoOCl₄ → MoOCl₃* + Cl*. The bound molecule has a bond far longer than in the gas (Mo–O, by 21%), so it's only loosely called whole.", "r²SCAN+rVV10": -6.15, "rev-vdW-DF2": -5.68, "optB88-vdW": -5.58}, {"member": "MoO₂Cl₂ [dichlorodioxomolybdenum]", "note": "MoO₂Cl₂ → MoO₂Cl* + Cl*. A path with no barrier was found. "}, {"member": "Ru(dmbd)(CO)₃ [tricarbonyl(2,3-dimethylbutadiene)ruthenium]", "note": "Ru(dmbd)(CO)₃ → Ru(dmbd)(CO)₂* + CO*. The bound molecule comes within 2.9 Å of its periodic image, so its energy includes that contact. The bound molecule has a bond far longer than in the gas (Ru–C, by 97%), so it's only loosely called whole. Its binding, and the barriers that count from it, are those of a molecule that has already opened or partly come apart.", "r²SCAN+rVV10": -4.39, "rev-vdW-DF2": -3.86, "optB88-vdW": -3.64}, {"member": "Ru(tmm)(CO)₃ [tricarbonyl(trimethylenemethane)ruthenium]", "note": "Ru(tmm)(CO)₃ → C₇H₅O₃Ru* + H*, by C–H scission. Another proposed path, which might be lower, came to nothing in DFT. The bound molecule comes within 2.8 Å of its periodic image, so its energy includes that contact. The bound molecule has a bond far longer than in the gas (Ru–C, by 80%), so it's only loosely called whole. Its binding, and the barriers that count from it, are those of a molecule that has already opened or partly come apart. The search for poses also met a reacted state (Ru(tmm)(CO)₃ → RuC₆H₆O₂* + CO*) at about -5.8 eV in r²SCAN+rVV10, below the bound molecule and every product on the surface that is given. No path to it is given, so the molecule may be held more firmly than these values and rates suggest.", "r²SCAN+rVV10": -4.57, "rev-vdW-DF2": -4.12, "optB88-vdW": -3.67}, {"member": "RuO₄ [ruthenium tetroxide]", "note": "RuO₄ → RuO₃* + O*. One of its bonds parts where no saddle was located, so its saddle is that of another stage. The bound molecule has a bond far longer than in the gas (Ru–O, by 23%), so it's only loosely called whole.", "r²SCAN+rVV10": -7.16, "rev-vdW-DF2": -6.59, "optB88-vdW": -6.57}]}, {"quantity": "the fastest reaction's barrier from the bound molecule, in eV", "methods_and_checks": ["Plane-wave PAW DFT on slabs in the DFT code. Learned potentials proposed the structures, r²SCAN+rVV10 converged them, and any other method is a single point on those. Energies have no zero-point terms. The fastest of the searched reactions is taken for each member, by transition-state theory at 250 °C and 10 Pa, so its sort can change along the series. No rate can exceed the gas's collisions with a site. A star marks what is bound to the surface, and an amorphous face is one small patch, whose sites may not be typical. A product can fall back until its by-product leaves, or until a further step uses it up, which is assumed to take a second. An H atom that splits off an arriving molecule on a metal is assumed not to return. This method's transition states missed our check against measurements: r²SCAN+rVV10 put 18 of 19, mostly of small molecules on silicon and metals, lower against the gas than experiments do, and was off by 0.38 eV on average (76% of their mean size, or 3.7 decades in a rate at 250 °C), and rev-vdW-DF2 by 0.30 eV (59%). A second check judged r²SCAN+rVV10's mean errors by pass marks that we fixed beforehand. Its measurements are mostly of small molecules, and its desorptions mostly of weakly bound ones, near 200 K. The 55 free-energy barriers to desorption from metals were 22% off, mostly too high, which passes, but is no better than guessing one value for all (rev-vdW-DF2 was 30% off, mostly too low, and misses). Without Au and Ag r²SCAN+rVV10's error is 32%, which would miss. The 31 on bare oxides and graphite were 18% off, which passes (rev-vdW-DF2 was 29% off, and misses). The 20 prefactors of desorption were 1.5 decades off, mostly too high, which only just passes, but is no better than guessing one value for all. The 16 free-energy barriers to a first reaction on metals were 26% off, mostly too low, which misses (rev-vdW-DF2 was 26% off, mostly too low, and misses). The 14 free-energy barriers to a layer's decomposition on metals were 51% off, mostly too high, which misses, and is no better than guessing one value for all (rev-vdW-DF2 was 50% off, and misses). The worst was four times too high, in a perfect layer that left its fragments no free site, and 3 more layers gave no value. The 10 chances that a precursor reacts at a collision were 4.2 decades off, too high in 8, which misses, and is no better than guessing one value for all (rev-vdW-DF2 was 4.0 decades off, too high in 8, and misses). About half of those references are our estimates from the dose that saturates a face, whereas the calculation is for its best site. The 12 chances that H₂ or CH₄ reacts at a collision with a metal were 1.6 decades off, too high in 12, which passes (rev-vdW-DF2 was 1.0 decades off, too high in 10, and passes). The 43 full layers' densities were 27% off, which misses. On metals the outcome was right for 42 of 43 molecules that react on heating, and 18 of 27 that leave whole, which misses. Another 5 of its slowest cases hadn't ended. No rate was checked for a precursor of Mo, Ru or Hf, on a native oxide, or for any precursor on a layer. These are calculated steps on ideal slabs, and no forecast of whether or where a film grows, even where the methods agree. A rule that we built on such steps called 22 of 50 published cases of selective deposition rightly (44%), where always saying “no selectivity” gets 25."], "members": [{"member": "Hf(NMe₂)₄ [tetrakis(dimethylamido)hafnium]", "note": "Hf(NMe₂)₄ → C₈H₂₃HfN₄* + H*, by C–H scission. The bound molecule comes within 2.4 Å of its periodic image, so its energy includes that contact.", "r²SCAN+rVV10": 0.29, "rev-vdW-DF2": 0.26, "optB88-vdW": 0.33}, {"member": "HfCl₄ [hafnium tetrachloride]", "note": "HfCl₄ → HfCl₃* + Cl*.", "r²SCAN+rVV10": 0.27, "rev-vdW-DF2": 0.24, "optB88-vdW": 0.25}, {"member": "MoCl₅ [molybdenum pentachloride]", "note": "MoCl₅ → MoCl₄* + Cl*.", "r²SCAN+rVV10": 0.22, "rev-vdW-DF2": 0.23, "optB88-vdW": 0.21}, {"member": "MoF₆ [molybdenum hexafluoride]", "note": "MoF₆ → MoF₅* + F*.", "r²SCAN+rVV10": 0.21, "rev-vdW-DF2": 0.16, "optB88-vdW": 0.17}, {"member": "MoOCl₄ [tetrachlorooxomolybdenum]", "note": "MoOCl₄ → MoOCl₃* + Cl*. The bound molecule has a bond far longer than in the gas (Mo–O, by 21%), so it's only loosely called whole.", "r²SCAN+rVV10": 0.18, "rev-vdW-DF2": 0.17, "optB88-vdW": 0.14}, {"member": "Ru(dmbd)(CO)₃ [tricarbonyl(2,3-dimethylbutadiene)ruthenium]", "note": "Ru(dmbd)(CO)₃ → Ru(dmbd)(CO)₂* + CO*. The bound molecule comes within 2.9 Å of its periodic image, so its energy includes that contact. The bound molecule has a bond far longer than in the gas (Ru–C, by 97%), so it's only loosely called whole. Its binding, and the barriers that count from it, are those of a molecule that has already opened or partly come apart.", "r²SCAN+rVV10": 0.68, "rev-vdW-DF2": 0.7, "optB88-vdW": 0.77}, {"member": "Ru(tmm)(CO)₃ [tricarbonyl(trimethylenemethane)ruthenium]", "note": "Ru(tmm)(CO)₃ → C₇H₅O₃Ru* + H*, by C–H scission. Another proposed path, which might be lower, came to nothing in DFT. The bound molecule comes within 2.8 Å of its periodic image, so its energy includes that contact. The bound molecule has a bond far longer than in the gas (Ru–C, by 80%), so it's only loosely called whole. Its binding, and the barriers that count from it, are those of a molecule that has already opened or partly come apart. The search for poses also met a reacted state (Ru(tmm)(CO)₃ → RuC₆H₆O₂* + CO*) at about -5.8 eV in r²SCAN+rVV10, below the bound molecule and every product on the surface that is given. No path to it is given, so the molecule may be held more firmly than these values and rates suggest.", "r²SCAN+rVV10": 0.56, "rev-vdW-DF2": 0.55, "optB88-vdW": 0.7}, {"member": "RuO₄ [ruthenium tetroxide]", "note": "RuO₄ → RuO₃* + O*. One of its bonds parts where no saddle was located, so its saddle is that of another stage. The bound molecule has a bond far longer than in the gas (Ru–O, by 23%), so it's only loosely called whole.", "r²SCAN+rVV10": 0.6, "rev-vdW-DF2": 0.55, "optB88-vdW": 0.54}]}, {"quantity": "the fastest reaction's effective free-energy barrier G at 250 °C and 10 Pa, in eV, such that its rate for a site is (kT/h) exp(−G/kT)", "methods_and_checks": ["Plane-wave PAW DFT on slabs in the DFT code. Learned potentials proposed the structures, r²SCAN+rVV10 converged them, and any other method is a single point on those. Energies have no zero-point terms. The fastest of the searched reactions is taken for each member, by transition-state theory at 250 °C and 10 Pa, so its sort can change along the series. No rate can exceed the gas's collisions with a site. A star marks what is bound to the surface, and an amorphous face is one small patch, whose sites may not be typical. A product can fall back until its by-product leaves, or until a further step uses it up, which is assumed to take a second. An H atom that splits off an arriving molecule on a metal is assumed not to return. This method's transition states missed our check against measurements: r²SCAN+rVV10 put 18 of 19, mostly of small molecules on silicon and metals, lower against the gas than experiments do, and was off by 0.38 eV on average (76% of their mean size, or 3.7 decades in a rate at 250 °C), and rev-vdW-DF2 by 0.30 eV (59%). A second check judged r²SCAN+rVV10's mean errors by pass marks that we fixed beforehand. Its measurements are mostly of small molecules, and its desorptions mostly of weakly bound ones, near 200 K. The 55 free-energy barriers to desorption from metals were 22% off, mostly too high, which passes, but is no better than guessing one value for all (rev-vdW-DF2 was 30% off, mostly too low, and misses). Without Au and Ag r²SCAN+rVV10's error is 32%, which would miss. The 31 on bare oxides and graphite were 18% off, which passes (rev-vdW-DF2 was 29% off, and misses). The 20 prefactors of desorption were 1.5 decades off, mostly too high, which only just passes, but is no better than guessing one value for all. The 16 free-energy barriers to a first reaction on metals were 26% off, mostly too low, which misses (rev-vdW-DF2 was 26% off, mostly too low, and misses). The 14 free-energy barriers to a layer's decomposition on metals were 51% off, mostly too high, which misses, and is no better than guessing one value for all (rev-vdW-DF2 was 50% off, and misses). The worst was four times too high, in a perfect layer that left its fragments no free site, and 3 more layers gave no value. The 10 chances that a precursor reacts at a collision were 4.2 decades off, too high in 8, which misses, and is no better than guessing one value for all (rev-vdW-DF2 was 4.0 decades off, too high in 8, and misses). About half of those references are our estimates from the dose that saturates a face, whereas the calculation is for its best site. The 12 chances that H₂ or CH₄ reacts at a collision with a metal were 1.6 decades off, too high in 12, which passes (rev-vdW-DF2 was 1.0 decades off, too high in 10, and passes). The 43 full layers' densities were 27% off, which misses. On metals the outcome was right for 42 of 43 molecules that react on heating, and 18 of 27 that leave whole, which misses. Another 5 of its slowest cases hadn't ended. No rate was checked for a precursor of Mo, Ru or Hf, on a native oxide, or for any precursor on a layer. These are calculated steps on ideal slabs, and no forecast of whether or where a film grows, even where the methods agree. A rule that we built on such steps called 22 of 50 published cases of selective deposition rightly (44%), where always saying “no selectivity” gets 25."], "members": [{"member": "Hf(NMe₂)₄ [tetrakis(dimethylamido)hafnium]", "note": "Hf(NMe₂)₄ → C₈H₂₃HfN₄* + H*, by C–H scission. In r²SCAN+rVV10 that rate is 10^4.1 s⁻¹. Even unreacted, the molecule stays bound for over a second. The bound molecule comes within 2.4 Å of its periodic image, so its energy includes that contact.", "r²SCAN+rVV10": 0.93, "rev-vdW-DF2": 0.93, "optB88-vdW": 0.93}, {"member": "HfCl₄ [hafnium tetrachloride]", "note": "HfCl₄ → HfCl₃* + Cl*. No value is given, since a reaction is crossed far faster than any lasts, so that the rate would rest on what happens next. Even unreacted, the molecule stays bound for over a second."}, {"member": "MoCl₅ [molybdenum pentachloride]", "note": "MoCl₅ → MoCl₄* + Cl*. In r²SCAN+rVV10 that rate is 10^4.1 s⁻¹. Even unreacted, the molecule stays bound for over a second.", "r²SCAN+rVV10": 0.92, "rev-vdW-DF2": 0.92, "optB88-vdW": 0.92}, {"member": "MoF₆ [molybdenum hexafluoride]", "note": "MoF₆ → MoF₅* + F*. In r²SCAN+rVV10 that rate is 10^4.2 s⁻¹. Even unreacted, the molecule stays bound for over a second.", "r²SCAN+rVV10": 0.92, "rev-vdW-DF2": 0.92, "optB88-vdW": 0.92}, {"member": "MoOCl₄ [tetrachlorooxomolybdenum]", "note": "MoOCl₄ → MoOCl₃* + Cl*. In r²SCAN+rVV10 that rate is 10^4.2 s⁻¹. Even unreacted, the molecule stays bound for over a second. The bound molecule has a bond far longer than in the gas (Mo–O, by 21%), so it's only loosely called whole.", "r²SCAN+rVV10": 0.92, "rev-vdW-DF2": 0.92, "optB88-vdW": 0.92}, {"member": "MoO₂Cl₂ [dichlorodioxomolybdenum]", "note": "MoO₂Cl₂ → MoO₂Cl* + Cl*. A path with no barrier was found. No value is given, since a reaction is crossed far faster than any lasts, so that the rate would rest on what happens next. Even unreacted, the molecule stays bound for over a second."}, {"member": "Ru(dmbd)(CO)₃ [tricarbonyl(2,3-dimethylbutadiene)ruthenium]", "note": "Ru(dmbd)(CO)₃ → Ru(dmbd)(CO)₂* + CO*. In r²SCAN+rVV10 that rate is 10^4.1 s⁻¹. Even unreacted, the molecule stays bound for over a second. The bound molecule comes within 2.9 Å of its periodic image, so its energy includes that contact. The bound molecule has a bond far longer than in the gas (Ru–C, by 97%), so it's only loosely called whole. Its binding, and the barriers that count from it, are those of a molecule that has already opened or partly come apart.", "r²SCAN+rVV10": 0.93, "rev-vdW-DF2": 0.93, "optB88-vdW": 0.94}, {"member": "Ru(tmm)(CO)₃ [tricarbonyl(trimethylenemethane)ruthenium]", "note": "Ru(tmm)(CO)₃ → C₇H₅O₃Ru* + H*, by C–H scission. Another proposed path, which might be lower, came to nothing in DFT. In r²SCAN+rVV10 that rate is 10^4.2 s⁻¹. By r²SCAN+rVV10 at 250 °C its H could return within a second, so its rate holds only if that H is carried off. Even unreacted, the molecule stays bound for over a second. The bound molecule comes within 2.8 Å of its periodic image, so its energy includes that contact. The bound molecule has a bond far longer than in the gas (Ru–C, by 80%), so it's only loosely called whole. Its binding, and the barriers that count from it, are those of a molecule that has already opened or partly come apart. The search for poses also met a reacted state (Ru(tmm)(CO)₃ → RuC₆H₆O₂* + CO*) at about -5.8 eV in r²SCAN+rVV10, below the bound molecule and every product on the surface that is given. No path to it is given, so the molecule may be held more firmly than these values and rates suggest.", "r²SCAN+rVV10": 0.92, "rev-vdW-DF2": 0.92, "optB88-vdW": 0.92}, {"member": "RuO₄ [ruthenium tetroxide]", "note": "RuO₄ → RuO₃* + O*. One of its bonds parts where no saddle was located, so its saddle is that of another stage. No value is given, since a reaction is crossed far faster than any lasts, so that the rate would rest on what happens next. Even unreacted, the molecule stays bound for over a second. The bound molecule has a bond far longer than in the gas (Ru–O, by 23%), so it's only loosely called whole."}]}]}